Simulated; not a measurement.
{"formula": "YbMnSi2O7", "space_group": "C2", "property": "Bader charges", "method": {"name": "r²SCAN+U (U = 1.7 eV on Mn), with Bader's analysis of the density", "program": "our DFT code", "known_error": "In our tests on over 100 crystals, our DFT code's and VASP's mean charges of an element differed by 0.01 e in the median, and by about 0.3 e at most, in perchlorates, where our DFT code's match a calculation with all the electrons."}, "notes": ["Sites are numbered by element in the order of the structure's list, and are given only where an element's atoms differ by 0.05 e or more.", "A Bader charge is not an oxidation state: in a salt it's usually smaller, and in an alloy it also counts how the atoms share the space.", "Our own script averages the atoms' charges, and gives any maximum of the density on a bond between two like atoms of a non-metal or metalloid to those atoms.", "Electrons between the atoms, as in an electride, count as an atom's unless the density has a maximum there.", "The values leave out spin–orbit coupling.", "The remaining notes are on the crystal's structure and ground state.", "r²SCAN binds trivalent Yb too weakly, by about 0.6 eV for each Yb atom beyond its usual error, and divalent YbCl₂ by 0.4, in our tests against measurement. It also puts Yb's filled 4f levels too high, which narrows the gap of a compound of divalent Yb or closes it.", "The ground state's two gaps alone don't show whether spin–orbit coupling has inverted the bands.", "r²SCAN+U can choose the wrong magnetic order, or give one to a crystal that really has none."], "caution": "The crystal's structure or ground state is in some doubt; see the notes after the results.", "values": {"mean_charges_e": {"Yb": 2.24, "Mn": 1.93, "Si": 3.32, "O": -1.54}, "charges_of_unlike_sites_e": {"O1": -1.69, "O2": -1.53, "O3": -1.56, "O4": -1.47}, "mean_basin_volumes_Å3": {"Yb": 12.4, "Mn": 8.2, "Si": 2.8, "O": 14.2}}, "structure": {"cell": {"a": 6.481, "b": 8.532, "c": 4.613, "beta": 99.16}, "sites": [["Yb", "2a", 0, 0, 0], ["Mn", "2a", 0, 0.6184, 0], ["Si", "4c", 0.2253, 0.2911, 0.4155], ["O", "2b", 0, 0.2344, 0.5], ["O", "4c", 0.1172, 0.8016, 0.2757], ["O", "4c", 0.2121, 0.4522, 0.2295], ["O", "4c", 0.2281, 0.6397, 0.7882]], "relaxed_in": "r²SCAN+U (U = 1.7 eV on Mn)", "starting_structure": "a calculated one from the Alexandria database"}, "ground_state": {"method": "r²SCAN+U", "program": "our DFT code", "energy_above_hull_meV_per_atom": 52, "magnetic_order": "ferromagnetic", "kind_of_order_is_decided_in_this_method": false}, "notes_on_the_results": {"notes": ["The remaining notes are on the crystal's structure and ground state.", "The magnetic order is undecided, since the lowest states are too close to rank with confidence.", "The ground state's Fermi level lies about 0.2 eV below a gap of about 1.0 eV, with 1 hole between them for every 11 atoms.", "The crystal comes out as a metal with its U, which suits insulators: a U favours moments, and an order of charges or orbitals that would open a gap can be missed."]}, "run_times": {"this_property": ["Our DFT code, r²SCAN+U single point with Bader charges (11 atoms, 768 k-points, spin-polarised): 6.5 min on 16 vCPUs (Intel Xeon)."]}}